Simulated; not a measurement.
{"formula": "Tl3BiCl6", "space_group": "P4_2/m", "property": "Seebeck coefficient against doping and temperature", "of": {"carriers": "holes"}, "method": {"name": "Boltzmann equation at a constant relaxation time, on r²SCAN's bands with spin–orbit coupling and without rVV10", "program": "The DFT code and BoltzTraP2 26.3.1", "known_error": "In our only tests with gaps over 1 eV in r²SCAN, on three oxides and TiCoSb, whose gaps reach 2.2 eV, it fell short of all 14 measured coefficients, typically by a third. Our checks add no k-points between the lines that a note describes, so a value can occasionally be off by several times what they show, above all where many bands cross near an edge, as in a supercell."}, "notes": ["Each mass is that of one parabolic band with as many holes and the same conductivity or Seebeck coefficient.", "The values without an axis are for grains of all orientations side by side.", "While one sign of carrier conducts, the coefficient depends on how the relaxation time changes with energy, and not on its length. The second set of values has scattering in proportion to the density of states, which in doped crystals missed measurements by more, nearly always falling short, and sometimes had the wrong sign.", "The highest power factor is sought among the dopings of 10¹⁷ to 10²¹ per cm³ that give the coefficient the carriers' own sign, and leave the Fermi level within 0.5 eV of the gap.", "Doping only moves the Fermi level in the static crystal's bands, which is crude at 10²¹ per cm³. Phonon drag and polarons are left out, and whether the crystal can be so doped or so heated isn't calculated.", "The remaining notes are on the crystal's structure and ground state.", "Without spin–orbit coupling, the gap in r²SCAN+rVV10 of a compound of Pb, Bi or Po can be far wider than the real one, as it is in PbTe and Bi₂Te₃.", "With spin–orbit coupling a gap in r²SCAN+rVV10 is usually too narrow, so it needn't be nearer the real one than the gap without."], "structure": {"cell": {"a": 8.875, "c": 7.368}, "sites": [["Tl", "2a", 0, 0, 0], ["Tl", "4j", 0.4166, 0.2327, 0], ["Bi", "2c", 0, 0.5, 0], ["Cl", "4j", 0.2982, 0.5659, 0], ["Cl", "8k", 0.0676, 0.294, 0.2573]], "relaxed_in": "r²SCAN+rVV10", "starting_structure": "a calculated one from the Materials Project"}, "values": {"net_doping_per_cm3": [1e+18, 1e+19, 1e+20, 1e+21], "seebeck_coefficient_microvolt_per_K": {"300 K": [548, 351, 171, 60], "600 K": [655, 457, 265, 99], "900 K": [707, 509, 313, 127]}, "seebeck_coefficient_with_scattering_by_density_of_states_microvolt_per_K": {"300 K": [485, 289, 107, -16], "600 K": [580, 383, 189, 33], "900 K": [641, 443, 247, 73]}, "seebeck_coefficient_by_axis_microvolt_per_K": {"a": {"300 K": [549, 352, 172, 61], "600 K": [656, 458, 265, 97], "900 K": [706, 508, 312, 124]}, "c": {"300 K": [542, 346, 163, 58], "600 K": [651, 454, 262, 107], "900 K": [712, 514, 318, 139]}}, "conductivity_over_relaxation_time_1e18_per_ohm_m_s": {"300 K": [0.029, 0.29, 2.7, 15], "600 K": [0.019, 0.19, 1.8, 12], "900 K": [0.013, 0.13, 1.3, 9.8]}, "conductivity_over_relaxation_time_by_axis_1e18_per_ohm_m_s": {"a": {"300 K": [0.036, 0.36, 3.4, 20], "600 K": [0.024, 0.24, 2.3, 16], "900 K": [0.017, 0.17, 1.6, 12]}, "c": {"300 K": [0.014, 0.14, 1.3, 6.2], "600 K": [0.0089, 0.088, 0.83, 5.4], "900 K": [0.0062, 0.062, 0.6, 4.6]}}, "fermi_level_below_the_valence_band_top_eV": {"300 K": [-0.1, -0.04, 0.03, 0.15], "600 K": [-0.27, -0.15, -0.03, 0.13], "900 K": [-0.48, -0.3, -0.11, 0.09]}, "conductivity_mass_in_electron_masses": {"300 K": [0.97, 0.98, 1.1, 1.8], "600 K": [1.5, 1.5, 1.6, 2.3], "900 K": [2.1, 2.1, 2.2, 2.9]}, "seebeck_mass_in_electron_masses": {"300 K": [1.5, 1.5, 1.6, 2.1], "600 K": [1.8, 1.8, 1.8, 1.8], "900 K": [1.7, 1.7, 1.7, 1.6]}, "highest_power_factor_over_relaxation_time_1e10_W_per_m_K2_s": {"300 K": 8.0, "600 K": 16, "900 K": 18}, "doping_at_that_power_factor_per_cm3": {"300 K": 2e+20, "600 K": 3e+20, "900 K": 5e+20}, "seebeck_coefficient_at_that_power_factor_microvolt_per_K": {"300 K": 139, "600 K": 171, "900 K": 187}, "gap_of_these_bands_eV": 2.46}, "ground_state": {"method": "r²SCAN+rVV10", "program": "dft", "energy_above_hull_meV_per_atom": 11, "magnetic_order": "none"}, "notes_on_the_results": {"notes": ["The bands have a gap of 2.46 eV, against a gap of 3.14 eV without spin–orbit coupling.", "Within 0.3 eV of their top, the valence bands have maxima at X (2 valleys) and at A (one valley, 0.16 eV lower). Valleys with a barrier of under 15 meV between them count as one. Where two bands cross, the interpolation can make the crossing look like a valley.", "The sums count the calculated bands' states within 1.2 eV of the band edges, with BoltzTraP2's limit on the Fermi function's argument (fd._FD_XMAX) set to 60. For the second set, our script finds the mean squared velocity at each energy in bins of 0.005 meV, on up to eight randomly shifted k-meshes.", "BoltzTraP2 interpolated the bands from 339 k-points that symmetry leaves distinct, and misses further points near the edges by about 1 meV. The crystal's lattice planes lie up to 8.9 Å apart, so each k-point near a band edge was put on a line of 12 across the zone, at right angles to those planes. As a check, the sums were repeated with lines of half as many, with other random shifts. That changes the given tables of Seebeck coefficients and conductivities by 2% or less, with a coefficient's size taken as at least 86 μV/K and at most 500."]}, "run_times": {"this_property": ["r²SCAN single point, 2 runs (20 atoms): 13 s (3×3×3 k-mesh) and 20 s (72 k-points) on 4 vCPUs (AMD EPYC).", "r²SCAN single point with band energies (20 atoms, 3×3×3 k-mesh, bands at 31 k-points): 6 s on 16 vCPUs (AMD EPYC).", "r²SCAN single point with band energies (20 atoms, 3×3×3 k-mesh, bands at 9 k-points): 15 s on 4 vCPUs (AMD EPYC).", "r²SCAN+SOC single point with band energies, 3 runs (20 atoms, 3×3×3 k-mesh): from 39 s (bands at 15 k-points) to 2.2 min (bands at 60 k-points) on 16 vCPUs, summing to 4.6 min.", "r²SCAN+SOC single point with band energies (20 atoms, 3×3×3 k-mesh, bands at 203 k-points): 12 min on 16 vCPUs (Intel Xeon).", "BoltzTraP2, band interpolation and Boltzmann transport, 2 runs (20 atoms, 12 bands): 17 s (339 irreducible k-points) and 17 s (238 irreducible k-points) on 4 vCPUs (AMD EPYC).", "BoltzTraP2, band interpolation and search for valleys (20 atoms, 12 bands, 142 irreducible k-points): 2 s on 4 vCPUs (AMD EPYC).", "Together these used 4.5 vCPU-hours."]}}